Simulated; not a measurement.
{"formula": "AlN", "space_group": "P6_3mc", "property": "point defect", "of": {"defect": "Mg on Al's site", "site": ["Al", "2a", 0, 0, 0]}, "method": {"name": "r²SCAN supercell at one k-point, searched from several starting structures in PBEsol, corrected for its size, and set against HSE06's band edges", "program": "VASP 6.6.1, with our DFT code for the band edges and the permittivity, and pydefect 0.10.1 for the correction", "known_error": "Twenty-four acceptors' levels were 0.26 eV from measured ones on average, and mostly too deep, and localised holes were up to 0.8 eV too deep; formation energies were 0.5 eV off for Schottky and Frenkel pairs, nearly all in halides, and a like calculation of neutral oxygen vacancies was 0.8 eV off."}, "notes": ["Aligned by the mean electrostatic potential, HSE06's valence-band top lies 0.67 eV below r²SCAN's, and its conduction-band bottom 0.02 eV below r²SCAN's, whose gap is 4.66 eV with the supercell's settings. Unless it is said below, a deep level stays put while those edges move, so its depth changes by that edge's shift.", "The remaining notes are on the crystal's structure and ground state.", "A crystal with this formula and space group has been made, but this one began from another, predicted structure, and needn't have the same arrangement of atoms.", "The gap in r²SCAN is typically 20 to 30% too narrow, by our tests."], "caution": "Some of these results are doubtful; see the notes after them.", "values": {"host_band_gap_eV": 5.31, "stable_charges": [0, -1], "further_charges_may_be_stable": true, "transition_levels": [{"charges": "0/-1", "above_valence_band_eV": 1.17, "below_conduction_band_eV": 4.14, "kind": "hole localised at the defect"}], "formation_energy_with_fermi_level_at_valence_band_top_eV": {"0": 2.26, "-1": 3.43}, "formation_energy_with_fermi_level_in_mid_gap_eV": 0.77, "growth_for_these_energies": {"favours_the_defect": "most", "chemical_potentials_from_elements_at_0_K_eV": {"Mg": -0.85, "Al": -2.21}, "in_equilibrium_with": ["N₂ gas at 1000 K and 1 bar", "solid Mg₃N₂ from the Materials Project"]}, "unpaired_electrons": {"0": 1, "-1": 0}, "capture_of_a_carrier": {"charge_before": 0, "captures": "electron", "zero_phonon_line_eV": 4.14, "relaxation_energy_eV": 0.63, "mean_phonon_energy_meV": 80, "huang_rhys_factor": 8.0, "classical_barrier_to_nonradiative_capture_eV": 4.85, "emission_peak_if_radiative_eV": 3.51, "emission_width_at_300_K_eV": 0.55}}, "measured": ["Measured on AlN (wurtzite, P63mc): defect level above the valence band 510 meV (for Mg, acceptor activation energy).", "Measured on AlN (wurtzite, P63mc): defect level above the valence band 0.51 eV (for Mg, acceptor).", "Measured on AlN (phase not stated): defect level above the valence band 0.5 eV (for Mg, 10 K, acceptor, approximate, photoluminescence).", "Measured on AlN (wurtzite, P63mc): defect level above the valence band 510 meV, or 0.51 eV (for Mg, acceptor activation energy)."], "structure": {"cell": {"a": 3.097, "c": 10.034}, "sites": [["Al", "2a", 0, 0, 0], ["Al", "2b", "1/3", "2/3", 0.2489], ["N", "2a", 0, 0, 0.3105], ["N", "2b", "1/3", "2/3", 0.0605]], "relaxed_in": "r²SCAN", "starting_structure": "a calculated one from the Open Quantum Materials Database"}, "ground_state": {"method": "r²SCAN", "program": "our DFT code", "energy_above_hull_meV_per_atom": 13, "magnetic_order": "none"}, "notes_on_the_results": {"notes": ["Charges from +3 to −1 were calculated, in a supercell of 96 atoms whose images lie 10.0 Å apart. There, at one mean-value k-point, away from Γ, VASP relaxed 16 defect structures with PBEsol, and then, with r²SCAN, the best at each charge that the defect held. A relaxation stops, often at its first step in the second functional, once it is predicted to gain under 4 meV more in the first or 8 meV in the second, and that gain is counted. One that runs out of steps may have up to 50 meV left. The size correction (after Kumagai and Oba) uses a static permittivity of 7.9 to 8.5 by axis. Of two sites it is on the one that is lowest at a charge of −1, by 0.03 eV in PBEsol. Its other charges were started only there, and on another site its levels may differ.", "At the level (0/−1) the hole is localised on a single N (one with 3 Al and 1 Mg neighbours). Its energy is taken from the orbital that it empties, in the distorted cell with that orbital filled, since r²SCAN would spread it out, and moves with the valence-band top from r²SCAN to HSE06. It isn't known whether the defect can turn positive, since no starting structure put a second hole into the first one's distortion.", "At a charge of −1, it has 4 N at 2.03 Å, where Al had 4 N at 1.89 Å. At a charge of 0 the defect has the localised hole. 60% of its orbital is on one N, with 6% on another N nearby. The first N's 3 bonds to Al, of 1.84 Å, lengthen by 0.06 Å, and its bond to Mg, of 2.02 Å, lengthens by 0.13 Å.", "At a charge of 0 the defect can capture an electron from the conduction-band bottom, which frees 4.14 eV. The atoms then move, by 0.9 amu^½ Å in mass-weighted distance, and give 0.63 eV to phonons, so the emission peaks at 3.51 eV. Of that relaxation, 0.21 eV is the correction for the cell's size, mostly for the ions' polarisation beyond it. The motion and its forces are only those within the cell. By the forces that set off that motion, the phonons' mean energy is 80 meV, and so the Huang–Rhys factor is 8.0. That makes the band 0.53 eV wide at half its height in the cold, and 0.55 eV at 300 K. The two states' parabolas cross 4.8 eV up, which is the classical barrier to capture without light. Any error in HSE06's gap passes into these energies. Stiff modes rule the phonons' mean energy, so the Huang–Rhys factor is a lower bound. In our tests in GaN, this method's emission peaks were 0.15 to 0.9 eV too low.", "N₂ is taken as no richer than at 1000 K and 1 bar, and all else is at 0 K. With the Fermi level less than 1.88 eV below the conduction-band bottom its energy is below zero, so it would form until it had pushed the Fermi level back.", "Only the nearest neighbours are listed, so longer bonds may be left out. HSE06 often makes so wide a gap too narrow, by a few tenths of an eV or, in the widest, by over 2 eV, so levels may lie further from one edge or both than is given, and one just inside the true gap may be missed. The edges' error also passes into the formation energies of charged states, and of those with a shallow or localised carrier.", "The remaining notes are on the crystal's structure and ground state.", "The crystal lies 13 meV per atom above another structure of this formula, a measured one (COD 9008860) in space group P6_3mc too but with its atoms arranged differently."]}, "run_times": {"this_property": ["Our DFT code, r²SCAN single point (8 atoms, 192 k-points): 7 s on 4 vCPUs (AMD EPYC).", "Our DFT code, HSE06 single point (8 atoms, 72 k-points): 8 s on 16 vCPUs (AMD EPYC).", "Our DFT code, r²SCAN single point with band energies (8 atoms, 300 k-points, bands at 4 k-points): 7 s on 4 vCPUs (AMD EPYC).", "Our DFT code, r²SCAN DFPT Γ-point phonons, permittivity and Born charges with their ground state (8 atoms, 192 k-points, further k-points of its own for the field's response): 11 s on 16 vCPUs (AMD EPYC).", "pydefect, finite-size charge corrections, 22 runs: 2 to 4 s each on 4 vCPUs (AMD EPYC), summing to 56 s.", "Its runs, timed or not, include those on the perfect crystal, and any on an element, but not those behind its hull of competing phases."]}}